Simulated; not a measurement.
{"formula": "Pt2Si", "space_group": "I4/mmm", "property": "shifts of the vibrations at Γ with pressure", "method": {"name": "harmonic modes at Γ, from force constants by perturbation theory in r²SCAN, in cells with 2% less and more volume, with the shape and atoms relaxed", "program": "The DFT code, with our own scripts for the modes and their slopes", "known_error": "In our only test on a metal, Sb, the slope was nearly twice the measured one, while in 14 insulators without moments, half of 62 measured slopes, all under 10 cm⁻¹ per GPa, were met within 0.4."}, "notes": ["A Grüneisen parameter is −d ln ν/d ln V, and a slope is that times the frequency over the bulk modulus, both at zero pressure and 0 K.", "In our tests, two codes' Grüneisen parameters differed by up to 0.15 for lines above 170 cm⁻¹, and mostly by up to 0.4 for those from 90 to 150, and none under 90 was compared. For a line near 90 cm⁻¹ that pressure softens fast, they were −5.9 and −4.4.", "The k-points can move a metal's low modes far: in our tests a denser mesh raised one by half in one metal, and made a large imaginary one real in another.", "The values leave out spin–orbit coupling."], "caution": "Some of these results are doubtful; see the notes after them.", "values": {"highest_mode_slope_cm-1_per_GPa": 3.6, "highest_mode_gruneisen_parameter": 2.46, "least_gruneisen_parameter_of_modes_from_50_cm-1": 1.95, "modes": [{"frequency_cm-1": 141, "symmetry": "B1g", "allowed_in": "Raman", "gruneisen_parameter": 3.0, "slope_cm-1_per_GPa": 1.9, "kinetic_energy_and_motion": "Pt 100%"}, {"frequency_cm-1": 180, "symmetry": "Eg", "allowed_in": "Raman", "gruneisen_parameter": 1.95, "slope_cm-1_per_GPa": 1.6, "kinetic_energy_and_motion": "Pt 100%"}, {"frequency_cm-1": 320, "symmetry": "Eu", "allowed_in": "infrared", "gruneisen_parameter": 2.41, "slope_cm-1_per_GPa": 3.4, "kinetic_energy_and_motion": "Si 93%; stretches Pt–Si"}, {"frequency_cm-1": 333, "symmetry": "A2u", "allowed_in": "infrared", "gruneisen_parameter": 2.46, "slope_cm-1_per_GPa": 3.6, "kinetic_energy_and_motion": "Si 93%; stretches Pt–Si"}], "bulk_modulus_GPa": 225, "percent_change_of_axes_for_1_percent_of_volume": {"a": 0.27, "c": 0.47}}, "structure": {"cell": {"a": 3.945, "c": 5.952}, "sites": [["Pt", "4d", 0, 0.5, 0.25], ["Si", "2a", 0, 0, 0]], "relaxed_in": "r²SCAN", "starting_structure": "a measured one from the Crystallography Open Database"}, "ground_state": {"method": "r²SCAN", "program": "dft", "energy_above_hull_meV_per_atom": 0, "magnetic_order": "none"}, "notes_on_the_results": {"notes": ["If it's really a metal, free electrons largely hide the infrared lines.", "A separate calculation of its harmonic spectrum, by frozen waves, found no imaginary mode at its own wavevectors."]}, "run_times": {"this_property": ["r²SCAN relaxation in a fixed cell, 7 runs (3 atoms, 17×17×17 k-mesh, 1 step): 3 to 9 s each on 16 vCPUs, summing to 48 s.", "r²SCAN DFPT Γ-point phonons with their ground state, 3 runs (3 atoms, 17×17×17 k-mesh): 68 s to 2.5 min each on 16 vCPUs, summing to 5.6 min.", "Together these used 1.7 vCPU-hours."]}}